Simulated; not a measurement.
{"title": "A matched pair for the selective deposition of HfO₂: HfCp(NMe₂)₃, with SiMe₃(NMe₂) as the inhibitor, on W(110) and on SiO₂", "precursor": "HfCp(NMe₂)₃ [(cyclopentadienyl)tris(dimethylamido)hafnium]", "inhibitor": "SiMe₃(NMe₂) [(dimethylamino)trimethylsilane]", "co-reactant": "H₂O [water]", "series": ["Selective deposition: each precursor, after SiMe₃(NMe₂) [(dimethylamino)trimethylsilane], on two surfaces. The first is bare W(110), and the second is amorphous SiO₂ with 4.1 OH per nm²", "Selective deposition: HfCp(NMe₂)₃ [(cyclopentadienyl)tris(dimethylamido)hafnium], after each inhibitor, on two surfaces. The first is bare W(110), and the second is amorphous SiO₂ with 4.1 OH per nm²"], "method": "Plane-wave PAW DFT, on periodic slabs. Learned potentials quenched any glass and proposed the poses and paths, and r²SCAN+rVV10 refined the lowest, so it gives the structures, bond lengths and charges. The other functionals' energies are single points on those structures, with hybrids only where the slab has a gap. A lower pose or path may exist, and only a few sorts of first reaction were searched. On a layer those were up to three sorts at what is left of the surface, and one attack on the inhibitor.", "known_errors": "Such calculations failed our test of whether they predict a measured selectivity. A kinetic rule, which we fixed beforehand, turned their energies into a call of growth on one surface, on the other, or with no selectivity. It was right for 22 of 50 published cases (44%), where always saying “no selectivity” is right for 25. Of the 25 selective cases it got 6 and had 3 backwards, and it called 9 of the other 25 selective. Where all the functionals agreed it was right for 19 of 38. On 24 further cases it got 11, as does that same guess. This tests the slabs, the energies and that rule together, and says nothing of any one energy's accuracy. The simpler comparisons of rates that are given here weren't tested themselves, and neither they nor the methods' agreement should be read as a forecast of whether or where a film grows. Each surface is one small, ideal patch, which is taken to stay as it is. A rate is that of the most reactive site that was found, however scarce, so a face with few such sites can seem as reactive as one with many. Steps, grain boundaries, dirt, later reactions, the precursor's decomposition in the gas and the growth of nuclei are left out, so a ratio of first steps' rates isn't a film's selectivity. This method's transition states missed our check against measurements: r²SCAN+rVV10 put 18 of 19, mostly of small molecules on silicon and metals, lower against the gas than experiments do, and was off by 0.38 eV on average (76% of their mean size, or 3.7 decades in a rate at 250 °C), and rev-vdW-DF2 by 0.30 eV (59%). A second check judged r²SCAN+rVV10's mean errors by pass marks that we fixed beforehand. Its measurements are mostly of small molecules, and its desorptions mostly of weakly bound ones, near 200 K. The 55 free-energy barriers to desorption from metals were 22% off, mostly too high, which passes, but is no better than guessing one value for all (rev-vdW-DF2 was 30% off, mostly too low, and misses). Without Au and Ag r²SCAN+rVV10's error is 32%, which would miss. The 31 on bare oxides and graphite were 18% off, which passes (rev-vdW-DF2 was 29% off, and misses). The 20 prefactors of desorption were 1.5 decades off, mostly too high, which only just passes, but is no better than guessing one value for all. The 16 free-energy barriers to a first reaction on metals were 26% off, mostly too low, which misses (rev-vdW-DF2 was 26% off, mostly too low, and misses). The 14 free-energy barriers to a layer's decomposition on metals were 51% off, mostly too high, which misses, and is no better than guessing one value for all (rev-vdW-DF2 was 50% off, and misses). The worst was four times too high, in a perfect layer that left its fragments no free site, and 3 more layers gave no value. The 10 chances that a precursor reacts at a collision were 4.2 decades off, too high in 8, which misses, and is no better than guessing one value for all (rev-vdW-DF2 was 4.0 decades off, too high in 8, and misses). About half of those references are our estimates from the dose that saturates a face, whereas the calculation is for its best site. The 12 chances that H₂ or CH₄ reacts at a collision with a metal were 1.6 decades off, too high in 12, which passes (rev-vdW-DF2 was 1.0 decades off, too high in 10, and passes). The 43 full layers' densities were 27% off, which misses. On metals the outcome was right for 42 of 43 molecules that react on heating, and 18 of 27 that leave whole, which misses. Another 5 of its slowest cases hadn't ended. No rate was checked for a precursor of Mo, Ru or Hf, on a native oxide, or for any precursor on a layer. The SiO₂ slab isn't in its lowest form. The values here count from the slab as it was prepared, unless they say otherwise.", "definitions": "Energies are electronic ones, in eV, with no zero-point term. A binding energy, a top and a reaction energy count from the surface and the molecule apart, and are negative where they lie lower. A reaction's top is its highest saddle, or what stands in for one, and its products may lie higher still. Its barrier is that top above the whole molecule's bound state, as it's given. No barrier was searched between that state and the gas or a path's start, so the desorption barrier is taken as the binding's size. A reaction's values are those of the site where its path was followed, and its product may lie lower at another. A table of the fastest reaction's rates takes each method's own fastest at each temperature. But on a layer each reaction's way in from the gas was followed too, and gives the top where it's the harder step. A layer's loss counts from the intact layer, with any co-reactant apart. It's that of one of the better-held molecules, so a weaker one may go sooner, and the last ones later. A method that has no value for it is given r²SCAN+rVV10's in the fates. Those and the uptakes are a freshly dosed layer's, before any co-reactant. A star marks what is bound to the surface, and ·H a molecule or ligand that has taken up a hydrogen.", "rates": {"about": "Rates are by transition-state theory, from each named method's energies on r²SCAN+rVV10's structures, with a value for each temperature. The spread is the range of the methods' logarithms. rev-vdW-DF2 and optB88-vdW are close kin, so their agreement shows little. Gases are ideal, with their translation, rigid rotation, symmetry number and spin. Calculated vibrations are r²SCAN+rVV10's harmonic ones, of the whole molecule and of the surface's light atoms that it engages. A small imaginary one counts as real, and any under 50 cm⁻¹ is raised to that. Estimated vibrations come from a rule of ours, which turns a gas's rigid motions into soft vibrations and is fitted to calculated ones, so their prefactors are only typical ones. On 919 calculated states, most of them outside that fit, it misses the free energy's thermal part by 12% on average (about 13-fold in a rate at 280 °C), and by far more with bulky ligands, so it's shifted to match a like calculated state where there is one. For a bulky precursor that is bonded or reacting on an insulator's layer, that shift instead comes from fits of ours to how tightly its structure is held, made on about 4,000 calculated states. With each face left out in turn, they miss those states' thermal part by 5% on average (about threefold in a rate at 250 °C). They're less sure in the most crowded states, and at a top that is no saddle. On a conductor's layer the same fits are used, and are less sure, since they were made on insulators. They're corrected there by half of their mean miss on the clean face, for that precursor or else for others. Every site is taken to cover 0.2 nm², to match the calculated one, to ignore its neighbours and to trap each molecule that strikes it while it's empty. Desorption follows from that by detailed balance. “At once” marks a constant over kT/h, about 10¹³ s⁻¹, where this theory fails and no spread is given. A reaction's rate is how fast an unreacted site is converted for good, if that were its only reaction. A product can fall back until its by-product leaves, or until a further step uses it up, which is assumed to take a second. Only the time that a site spends unreacted is counted, so a rate can exceed that step's. A layer's group that leaves as a molecule counts as lost only once it's in the gas. An H atom that splits off an arriving molecule on a metal is assumed not to return. The rate includes the wait for a molecule, so it can't exceed the collisions, and methods that all reach that limit may still differ on the barrier. Tunnelling, other conformers and a weakly bound molecule's free gliding are left out, so the spread isn't the whole error. These are single steps on an ideal face, and not rates of growth.", "celsius": [150, 250, 350], "pressures_Pa": {"inhibitor": 100, "co-reactant": 100}}, "surfaces": {"W(110)": {"is": "bare W(110)", "work_function_eV": {"r²SCAN+rVV10": 4.99}}, "SiO₂": {"is": "amorphous SiO₂ with 4.1 OH per nm²", "note": "This is one patch of 1.5 nm² of one glass, whose sites differ from each other and from other patches'. It has strained small rings, and hollows about 5 Å deep.", "slab's_band_edges_from_the_vacuum_eV": {"r²SCAN+rVV10": {"highest_filled": -8.15, "lowest_empty": -1.93}, "HSE06-D3(BJ)": {"highest_filled": -9.09, "lowest_empty": -1.75}}}}, "precursor_on_the_clean_surfaces": {"W(110)": {"cell": "1.13 nm², 64 atoms before the gas, 3×3 k-points and 510 eV", "doubts": ["Some of these results are doubtful; see the notes after them."], "whole_molecule": {"held_by": "3 bonds between its Hf and the face's W, 7 bonds between its C and the face's W and 2 bonds between its N and the face's W", "shortest_distances_Å": {"its Hf to the face's W": 2.91, "its C to the face's W": 2.22, "its N to the face's W": 2.3}, "its_most_stretched_bond": "Hf–C, by 90%", "bader_charge_of_the_bound_molecule_e": -1.34, "binding_energy_eV": {"r²SCAN+rVV10": -4.46, "rev-vdW-DF2": -3.85, "optB88-vdW": -3.6, "spread": "0.86 eV (19%)"}, "vibrations": "calculated", "desorption": {"log10_prefactor_per_second_at_250_C": 22.3, "log10_rate_constant_per_second": {"r²SCAN+rVV10": [-31.5, -21.2, -14.2], "rev-vdW-DF2": [-24.2, -15.3, -9.3], "optB88-vdW": [-21.2, -12.9, -7.2], "spread": [10.3, 8.3, 7.0]}}}, "fastest_reaction_by_r²SCAN+rVV10_at_250_C": {"equation": "HfCp(NMe₂)₃ → C₁₁H₂₂HfN₃* + H*, by C–H scission", "doubts": ["Its top is the highest structure on the lowest way through all that DFT's search calculated, and may be no true saddle.", "Some of these results are doubtful; see the notes after them."], "sort": "scission of one of its C–H bonds", "lengths_at_its_top_Å": {"C–H, parting": 1.48}, "bader_charge_of_the_gas's_atoms_at_its_end_e": -2.16, "vibrations": "calculated", "log10_prefactor_per_second_at_250_C": 12.9, "notes_on_the_results": {"doubts": ["An approximate top stands in for its transition state, so its rate is rough.", "On its path the molecule comes near its periodic image, so the values include that contact."]}}, "other_reactions": [{"equation": "HfCp(NMe₂)₃ → Hf(C₅H₅)(NMe₂)₂* + NMe₂*", "doubts": ["Some of these results are doubtful; see the notes after them."], "notes_on_the_results": {"doubts": ["On its path the molecule comes near its periodic image, so the values include that contact.", "Its reaction energy is that of a lower form of the product, to which no way was calculated."]}}, {"equation": "HfCp(NMe₂)₃ → Hf(NMe₂)₃* + C₅H₅*", "no_result": "DFT followed it, but its top, its product or its rate was unsound, so its values are left out. As calculated it wasn't clearly faster than those that are given, though it might be."}], "notes_on_the_results": {"doubts": ["The bound molecule comes within 2.2 Å of its periodic image, so its energy includes that contact.", "The bound molecule has a bond far longer than in the gas (Hf–C, by 90%), so it's only loosely called whole. Its binding, and the barriers that count from it, are those of a molecule that has already opened or partly come apart."]}}, "SiO₂": {"doubts": ["Some of these results are doubtful; see the notes after them."], "whole_molecule": {"held_by": "1 hydrogen bond between its N and the face's H", "shortest_distances_Å": {"its N to the face's H": 1.6}, "its_most_stretched_bond": "Hf–N, by 5%", "bader_charge_of_the_bound_molecule_e": 0.15, "binding_energy_eV": {"r²SCAN+rVV10": -1.3, "rev-vdW-DF2": -1.15, "optB88-vdW": -1.51, "HSE06-D3(BJ)": -1.37, "ωB97M-V": -1.32, "spread": "0.36 eV (28%)"}, "vibrations": "calculated", "desorption": {"log10_prefactor_per_second_at_250_C": 20.6, "log10_rate_constant_per_second": {"r²SCAN+rVV10": [6.2, 9.0, 10.9], "rev-vdW-DF2": [8.0, 10.4, 12.0], "optB88-vdW": [3.7, 6.9, 9.1], "HSE06-D3(BJ)": [5.4, 8.3, 10.3], "ωB97M-V": [6.0, 8.8, 10.7], "spread": [4.3, 3.5, 2.9]}}}, "fastest_reaction_by_r²SCAN+rVV10_at_250_C": {"equation": "O–H* + HfCp(NMe₂)₃ → O–Hf(C₅H₅)(NMe₂)₂* + HNMe₂", "sort": "exchange of its NMe₂ with the face's O–H", "lengths_at_its_top_Å": {"O–H, parting": 1.85, "H–N, forming": 1.02, "Hf–O, forming": 2.92}, "reaction_energy_with_the_by_product_in_the_gas_eV": {"r²SCAN+rVV10": -1.74, "rev-vdW-DF2": -1.66, "optB88-vdW": -1.95, "HSE06-D3(BJ)": -1.9, "ωB97M-V": -1.85, "spread": "0.29 eV (17%)"}, "desorption_barrier_of_the_by_product_eV": {"rev-vdW-DF2": 0.46, "optB88-vdW": 0.57, "HSE06-D3(BJ)": 0.44, "ωB97M-V": 0.62}, "vibrations": "calculated"}, "other_reactions": [{"equation": "O–H* + HfCp(NMe₂)₃ → O–Hf(NMe₂)₃* + CpH", "doubts": ["Some of these results are doubtful; see the notes after them."], "r²SCAN+rVV10": {"reaction_energy_with_the_by_product_in_the_gas_eV": -0.67}, "notes_on_the_results": {"doubts": ["Another proposed path, which might be lower, came to nothing in DFT."]}}], "notes_on_the_results": {"doubts": ["One of its paths starts from a minimum at about -1.8 eV in r²SCAN+rVV10, which lies below the bound molecule but wasn't counted as whole. A molecule that settles there is held more firmly, and may face higher barriers, than is given."]}}}, "inhibitor_on_the_clean_surfaces": {"W(110)": {"cell": "1.13 nm², 64 atoms before the gas, 3×3 k-points and 510 eV", "whole_molecule": {"held_by": "1 bond between its N and the face's W", "shortest_distances_Å": {"its N to the face's W": 2.41}, "its_most_stretched_bond": "Si–N, by 6%", "bader_charge_of_the_bound_molecule_e": -0.08, "binding_energy_eV": {"r²SCAN+rVV10": -1.38, "rev-vdW-DF2": -1.11, "optB88-vdW": -1.14, "spread": "0.27 eV (20%)"}, "vibrations": "calculated", "desorption": {"log10_prefactor_per_second_at_250_C": 19.1, "log10_rate_constant_per_second": {"r²SCAN+rVV10": [3.1, 6.2, 8.3], "rev-vdW-DF2": [6.4, 8.8, 10.5], "optB88-vdW": [6.1, 8.6, 10.2], "spread": [3.3, 2.2]}}}, "fastest_reaction_by_r²SCAN+rVV10_at_250_C": {"equation": "SiMe₃(NMe₂) → C₅H₁₄NSi* + H*, by C–H scission", "doubts": ["Some of these results are doubtful; see the notes after them."], "sort": "scission of one of its C–H bonds", "lengths_at_its_top_Å": {"C–H, parting": 1.39}, "bader_charge_of_the_gas's_atoms_at_its_end_e": -1.13, "reaction_energy_eV": {"r²SCAN+rVV10": -2.61, "rev-vdW-DF2": -2.16, "optB88-vdW": -2.03, "spread": "0.58 eV (22%)"}, "vibrations": "calculated", "log10_prefactor_per_second_at_250_C": 12.1, "notes_on_the_results": {"doubts": ["Its reaction energy is that of a lower form of the product, to which no way was calculated."]}}, "other_reactions": [{"equation": "SiMe₃(NMe₂) → SiMe₃* + NMe₂*", "doubts": ["Some of these results are doubtful; see the notes after them."], "r²SCAN+rVV10": {"reaction_energy_eV": -2.57}, "notes_on_the_results": {"doubts": ["No path was found.", "On its path the molecule comes near its periodic image, so the values include that contact."]}}]}, "SiO₂": {"whole_molecule": {"held_by": "1 hydrogen bond between its N and the face's H", "shortest_distances_Å": {"its N to the face's H": 1.61}, "its_most_stretched_bond": "Si–N, by 3%", "bader_charge_of_the_bound_molecule_e": 0.12, "binding_energy_eV": {"r²SCAN+rVV10": -1.08, "rev-vdW-DF2": -1.06, "optB88-vdW": -1.3, "HSE06-D3(BJ)": -1.18, "ωB97M-V": -1.06, "spread": "0.24 eV (22%)"}, "vibrations": "calculated", "desorption": {"log10_prefactor_per_second_at_250_C": 18.4, "log10_rate_constant_per_second": {"r²SCAN+rVV10": [6.5, 8.8, 10.3], "rev-vdW-DF2": [6.8, 9.0, 10.5], "optB88-vdW": [4.0, 6.7, 8.6], "HSE06-D3(BJ)": [5.4, 7.9, 9.6], "ωB97M-V": [6.9, 9.1, 10.6], "spread": [2.9, 2.4, 2.0]}}}, "fastest_reaction_by_r²SCAN+rVV10_at_250_C": {"equation": "O–H* + SiMe₃(NMe₂) → O–SiMe₃* + HNMe₂", "doubts": ["Some of these results are doubtful; see the notes after them."], "sort": "exchange of its NMe₂ with the face's O–H", "lengths_at_its_top_Å": {"O–H, parting": 2.16, "H–N, forming": 1.02, "Si–O, forming": 1.93}, "reaction_energy_with_the_by_product_in_the_gas_eV": {"r²SCAN+rVV10": -0.99, "rev-vdW-DF2": -0.92, "optB88-vdW": -1.02, "HSE06-D3(BJ)": -1.01, "ωB97M-V": -1.0, "spread": "0.10 eV (10%)"}, "desorption_barrier_of_the_by_product_eV": {"r²SCAN+rVV10": 0.51, "rev-vdW-DF2": 0.47, "optB88-vdW": 0.66, "HSE06-D3(BJ)": 0.54, "ωB97M-V": 0.54, "spread": "0.19 eV (37%)"}, "vibrations": "calculated", "log10_prefactor_per_second_at_250_C": 12.1, "notes_on_the_results": {"doubts": ["An approximate top stands in for its transition state, so its rate is rough.", "Its top is a saddle that a separate search of ours found, and wasn't converged again here."]}}}}, "inhibitor_layers": {"W(110)": {"form": "a layer of SiC₅H₁₄N from SiMe₃(NMe₂), held by C–W and N–W bonds (SiMe₃(NMe₂) → SiC₅H₁₄N* + ½ H₂)", "molecules_in_the_cell": 3, "molecules_per_nm2": 2.0, "height_Å": 5.4, "bonds_to_the_face": {"Si–W": {"for_each_molecule": 0.3, "mean_Å": 3.18}, "C–W": {"for_each_molecule": 2.3, "mean_Å": 2.36}, "N–W": {"for_each_molecule": 1.0, "mean_Å": 2.4}}, "share_of_the_face_hidden_from_above": 0.84, "widest_opening_with_one_missing_Å": 7.0, "energy_of_adding_the_first_eV": {"r²SCAN+rVV10": -1.63, "rev-vdW-DF2": -1.39, "optB88-vdW": -1.34, "spread": "0.29 eV (18%)"}, "loss_by_heat": {"equation": "C₅H₁₄NSi* → CH₂* + C₄H₁₂NSi*", "doubts": ["Only the scission of one of each molecule's Si–C bonds was searched. Its other bonds may part far sooner.", "Some of these results are doubtful; see the notes after them."], "reaction_energy_eV": {"r²SCAN+rVV10": -0.3, "rev-vdW-DF2": -0.24, "optB88-vdW": -0.12, "spread": "0.18 eV (60%)"}, "vibrations": "calculated and estimated", "log10_rate_of_crossing_its_top_per_molecule_per_second": {"r²SCAN+rVV10": [10.7, 11.0, 11.3], "rev-vdW-DF2": [10.5, 10.9, 11.1], "optB88-vdW": [9.7, 10.2, 10.6], "spread": [1.0, 0.8, 0.7]}, "notes_on_the_results": {"doubts": ["By r²SCAN+rVV10 at 250 °C its product mostly falls back, so its rate of crossing is an upper limit on its decomposing by this path.", "In C₅H₁₄NSi* → CH₂* + C₄H₁₂NSi* nothing was followed to the gas. Its products lie where the path ended, which may be far above their lowest places. So the molecule may decompose nearly as fast as it crosses that top."]}}, "loss_by_H₂O": {"equation": "C₅H₁₄NSi* + H₂O → SiMe₃(NMe₂) + OH*", "doubts": ["Some of these results are doubtful; see the notes after them."], "reaction_energy_with_the_by_product_in_the_gas_eV": {"r²SCAN+rVV10": 0.43, "rev-vdW-DF2": 0.32, "optB88-vdW": 0.3, "spread": "0.13 eV (30%)"}, "the_same_with_the_product_settled_to_a_lower_form_which_the_rates_do_not_use_eV": {"r²SCAN+rVV10": 0.1, "rev-vdW-DF2": 0.02, "optB88-vdW": 0.02, "spread": "0.08 eV (80%)"}, "vibrations": "calculated", "log10_rate_per_molecule_per_second": {"r²SCAN+rVV10": [-0.8, -0.4], "rev-vdW-DF2": [-1.6, -1.0, -0.5], "optB88-vdW": [-0.6, -0.1, 0.2]}, "notes_on_the_results": {"doubts": ["The layer is crowded, in that its weakest molecule gains 0.3 eV less than a lone one in r²SCAN+rVV10. Any one molecule's loss can relieve that, so a fast loss may only thin the layer."]}}}, "SiO₂": {"form": "a layer of SiC₃H₉ from SiMe₃(NMe₂), held by Si–O bonds, in place of some of the face's H (SiMe₃(NMe₂) + H* → SiC₃H₉* + C₂H₇N)", "molecules_in_the_cell": 4, "molecules_per_nm2": 2.8, "height_Å": 3.1, "bonds_to_the_face": {"Si–O": {"for_each_molecule": 1.0, "mean_Å": 1.67}}, "share_of_the_face_hidden_from_above": 0.79, "widest_opening_from_above_Å": 3.2, "widest_opening_with_one_missing_Å": 5.1, "face's_protons_left_in_the_cell": {"O–H": 2}, "energy_of_adding_the_first_eV": {"r²SCAN+rVV10": -1.06, "rev-vdW-DF2": -0.97, "optB88-vdW": -1.11, "HSE06-D3(BJ)": -1.12, "ωB97M-V": -1.06, "spread": "0.15 eV (14%)"}, "loss_by_heat": {"equation": "C₃H₉OSi* + H* → C₃H₁₀OSi", "doubts": ["Some of these results are doubtful; see the notes after them."], "reaction_energy_with_the_by_product_in_the_gas_eV": {"r²SCAN+rVV10": 2.16, "rev-vdW-DF2": 1.95, "optB88-vdW": 2.21, "HSE06-D3(BJ)": 2.31, "ωB97M-V": 2.17, "spread": "0.36 eV (17%)"}, "vibrations": "calculated and estimated", "log10_rate_per_molecule_per_second": {"r²SCAN+rVV10": [-5.6, 1.1], "rev-vdW-DF2": [-3.7, -0.4, 1.9], "optB88-vdW": [-6.0, -1.5, 1.2], "HSE06-D3(BJ)": [-7.2, -2.5, 0.2], "ωB97M-V": [-5.7, -1.7, 0.8]}, "notes_on_the_results": {"doubts": ["Its top has no imaginary vibration among the atoms that were moved, so it's very flat, or needs more of the face to move.", "A path with a saddle 0.28 eV lower was passed over, for its poorer product or its other stages.", "The step C₃H₉OSi* + H* → C₃H₁₀OSi uses up a cell's 2 remaining acidic H, so by itself it can take at most 2 of its 4 molecules, and only thins the layer.", "The layer is crowded, in that its weakest molecule gains 0.4 eV less than a lone one in r²SCAN+rVV10. Any one molecule's loss can relieve that, so a fast loss may only thin the layer."]}}, "loss_by_H₂O": {"equation": "C₃H₉Si* + H₂O → C₃H₁₀OSi + H*", "doubts": ["Some of these results are doubtful; see the notes after them."], "reaction_energy_with_the_by_product_in_the_gas_eV": {"rev-vdW-DF2": 0.29, "optB88-vdW": 0.51, "HSE06-D3(BJ)": 0.46, "ωB97M-V": 0.45}, "vibrations": "calculated", "log10_rate_per_molecule_per_second": {"rev-vdW-DF2": [-12.5, -9.8], "HSE06-D3(BJ)": [-14.0, -11.0, -9.0], "ωB97M-V": [-13.4, -10.5, -8.6]}, "notes_on_the_results": {"doubts": ["The layer is crowded, in that its weakest molecule gains 0.4 eV less than a lone one in r²SCAN+rVV10. Any one molecule's loss can relieve that, so a fast loss may only thin the layer."]}}}}, "precursor_on_a_full_layer": {"W(110)": {"note": "These take the layer as given, though r²SCAN+rVV10 doesn't show it to stay at 150 or 250 or 350 °C.", "cell": "1.48 nm², with 147 atoms in the slab and its layer, 2×2 k-points and a cutoff of 510 eV", "not_searched": ["The clean face's reaction HfCp(NMe₂)₃ → Hf(NMe₂)₃* + C₅H₅* wasn't searched here."], "whole_molecule": {"held_by": "no bond or hydrogen bond, going by distances", "shortest_distances_Å": {"its C to an inhibitor's H": 2.58}, "height_of_its_Hf_above_the_undisturbed_layer's_highest_heavy_atom_Å": 2.7, "bader_charge_of_the_bound_molecule_e": 0.0, "binding_energy_eV": {"r²SCAN+rVV10": -0.68, "rev-vdW-DF2": -0.61, "optB88-vdW": -0.91, "spread": "0.30 eV (44%)"}, "vibrations": "estimated", "desorption": {"log10_rate_constant_per_second": {"r²SCAN+rVV10": [12.3, "at once", "at once"], "rev-vdW-DF2": ["at once", "at once", "at once"], "optB88-vdW": [9.7, 11.5, 12.7]}}}, "fastest_reaction_by_r²SCAN+rVV10_at_250_C": {"equation": "HfCp(NMe₂)₃ → C₁₁H₂₂HfN₃* + H*, by C–H scission", "doubts": ["Some of these results are doubtful; see the notes after them."], "sort": "scission of one of its C–H bonds", "lengths_at_its_top_Å": {"C–H, parting": 1.45}, "reaction_energy_eV": {"r²SCAN+rVV10": -0.44, "rev-vdW-DF2": -0.14, "optB88-vdW": -0.42, "spread": "0.30 eV (68%)"}, "vibrations": "estimated", "log10_prefactor_per_second_at_250_C": 11.8, "notes_on_the_results": {"doubts": ["By r²SCAN+rVV10 at 250 °C its H could return within a second, so its rate holds only if that H is carried off.", "The search moved inhibitors by up to 2.7 Å across the face, and the energies include that. No barrier to those moves was calculated, so the layer may block more than this shows."]}}}, "SiO₂": {"note": "These take the layer as given, though r²SCAN+rVV10 doesn't show it to stay at 350 °C.", "not_searched": ["The clean face's reaction O–H* + HfCp(NMe₂)₃ → O–Hf(NMe₂)₃* + CpH wasn't searched here."], "whole_molecule": {"held_by": "no bond or hydrogen bond, going by distances", "shortest_distances_Å": {"its H to an inhibitor's H": 2.02}, "height_of_its_Hf_above_the_undisturbed_layer's_highest_heavy_atom_Å": 2.1, "bader_charge_of_the_bound_molecule_e": 0.01, "binding_energy_eV": {"r²SCAN+rVV10": -0.64, "rev-vdW-DF2": -0.53, "optB88-vdW": -0.93, "HSE06-D3(BJ)": -0.68, "ωB97M-V": -0.77, "spread": "0.40 eV (62%)"}, "vibrations": "estimated", "desorption": {"log10_rate_constant_per_second": {"r²SCAN+rVV10": [12.9, "at once", "at once"], "rev-vdW-DF2": ["at once", "at once", "at once"], "optB88-vdW": [9.4, 11.3, 12.5], "HSE06-D3(BJ)": [12.3, "at once", "at once"], "ωB97M-V": [11.3, 12.8, "at once"]}}}, "other_reactions": [{"equation": "O–[C₃H₉Si]* + HfCp(NMe₂)₃ → O–Hf(C₅H₅)(NMe₂)₂* + [C₃H₉Si]NMe₂, where the inhibitor's group is in square brackets", "doubts": ["Some of these results are doubtful; see the notes after them."], "notes_on_the_results": {"doubts": ["Its saddle wasn't followed down to the reactants and the products."]}}]}}, "precursor_on_a_layer_with_one_molecule_missing": {"W(110)": {"note": "These take the layer as given, though r²SCAN+rVV10 doesn't show it to stay at 150 or 250 or 350 °C.", "cell": "1.48 nm², with 126 atoms in the slab and its layer, 2×2 k-points and a cutoff of 510 eV", "not_searched": ["No further reaction was searched, since in the learned potential the precursor reacts freely with the face itself."], "whole_molecule": {"held_by": "bonding of its C to the face's W", "shortest_distances_Å": {"its C to the face's W": 2.13}, "height_of_its_Hf_above_the_undisturbed_layer's_highest_heavy_atom_Å": -0.5, "bader_charge_of_the_bound_molecule_e": -1.07, "binding_energy_eV": {"r²SCAN+rVV10": -2.19, "rev-vdW-DF2": -1.85, "optB88-vdW": -1.89, "spread": "0.34 eV (16%)"}, "vibrations": "estimated", "desorption": {"log10_prefactor_per_second_at_250_C": 20.6, "log10_rate_constant_per_second": {"r²SCAN+rVV10": [-6.0, -0.9, 2.5], "rev-vdW-DF2": [-2.0, 2.4, 5.3], "optB88-vdW": [-2.4, 2.0, 4.9], "spread": [4.0, 3.3, 2.8]}}}, "fastest_reaction_by_r²SCAN+rVV10_at_250_C": {"equation": "HfCp(NMe₂)₃ → C₁₁H₂₂HfN₃* + H*, by C–H scission", "doubts": ["Some of these results are doubtful; see the notes after them."], "sort": "scission of one of its C–H bonds", "lengths_at_its_top_Å": {"C–H, parting": 1.39}, "reaction_energy_eV": {"r²SCAN+rVV10": -2.89, "rev-vdW-DF2": -2.26, "optB88-vdW": -2.23, "spread": "0.66 eV (23%)"}, "vibrations": "estimated", "log10_prefactor_per_second_at_250_C": 9.3, "notes_on_the_results": {"doubts": ["Its saddle wasn't followed down to the reactants and the products."]}}}, "SiO₂": {"note": "These take the layer as given, though r²SCAN+rVV10 doesn't show it to stay at 350 °C.", "not_searched": ["The clean face's reaction O–H* + HfCp(NMe₂)₃ → O–Hf(NMe₂)₃* + CpH wasn't searched here."], "whole_molecule": {"held_by": "no bond or hydrogen bond, going by distances", "shortest_distances_Å": {"its H to the face's O": 2.47}, "height_of_its_Hf_above_the_undisturbed_layer's_highest_heavy_atom_Å": 2.2, "bader_charge_of_the_bound_molecule_e": 0.02, "binding_energy_eV": {"r²SCAN+rVV10": -0.77, "rev-vdW-DF2": -0.7, "optB88-vdW": -1.03, "HSE06-D3(BJ)": -0.83, "ωB97M-V": -0.85, "spread": "0.33 eV (43%)"}, "vibrations": "estimated", "desorption": {"log10_prefactor_per_second_at_250_C": 19.1, "log10_rate_constant_per_second": {"r²SCAN+rVV10": [11.2, 12.7, "at once"], "rev-vdW-DF2": [12.2, "at once", "at once"], "optB88-vdW": [8.2, 10.3, 11.7], "HSE06-D3(BJ)": [10.6, 12.2, "at once"], "ωB97M-V": [10.3, 12.0, "at once"], "spread": [4.0, null, null]}}}, "fastest_reaction_by_r²SCAN+rVV10_at_250_C": {"equation": "O–H* + HfCp(NMe₂)₃ → O–Hf(C₅H₅)(NMe₂)₂* + HNMe₂", "sort": "exchange of its NMe₂ with the face's O–H", "lengths_at_its_top_Å": {"O–H, parting": 1.29, "H–N, forming": 1.22, "Hf–O, forming": 3.86}, "reaction_energy_with_the_by_product_in_the_gas_eV": {"r²SCAN+rVV10": -1.02, "rev-vdW-DF2": -0.85, "optB88-vdW": -1.19, "HSE06-D3(BJ)": -1.08, "ωB97M-V": -1.19, "spread": "0.34 eV (33%)"}, "vibrations": "calculated and estimated", "log10_prefactor_per_second_at_250_C": 11.5}, "other_reactions": [{"equation": "O–[C₃H₉Si]* + HfCp(NMe₂)₃ → O–Hf(C₅H₅)(NMe₂)₂* + [C₃H₉Si]NMe₂, where the inhibitor's group is in square brackets"}]}}, "comparison": {"about": "These are calculated steps on ideal slabs, and no forecast of whether or where a film grows, even where the methods agree. A rule that we built on such steps called 22 of 50 published cases of selective deposition rightly (44%), where always saying “no selectivity” gets 25. What follows comes from the same states as the rates above. The precursor's uptake is how often an empty site gains it for at least a second. Where the bound molecule stays that long, every collision is assumed to count, less any that a calculated saddle before that state turns back. Otherwise it's the collisions times the chance of its likeliest reaction that leaves its central atom there. It has a range where a product can fall back or carry that atom off, or where the whole molecule, if it ignored its neighbours, would fill most sites but leaves within a second, as the further step that uses that state up takes a second or no time. Where r²SCAN+rVV10 has a by-product leave within that second, its calculated exit is the further step, and gives no range. By our own criterion the inhibitor stays where a lone molecule takes the layer's form within 100 s at 100 Pa, and then can't return to the gas within a second. A form that loses an H to a metal, or an acidic one to a bare metallic nitride's N or a metal's adsorbed O (whose hop to the metal is assumed), stays instead unless it's over 0.2 eV uphill in free energy, with that H adsorbed or gone as H₂ at 0.1 Pa, and always where we lack the H's energy. The layer is then taken to be complete, unless heat removes one of its molecules, or takes one over the top of a scission on a metal (other than a β hydrogen's), within a second, which may only thin it, and the precursor then has no rate. Nor has it where a form that wouldn't last crosses such a top, or loses one of two fragments other than H, sooner than it returns to the gas. Otherwise, where no form stays the surface is taken to be clean, though a few molecules may still break there, and where only another form does, whose layer wasn't calculated, the precursor has no rate. A layer is full by our own cut-off on what a further molecule gains, and a missing molecule's site is as it was before the inhibitor came. Further bonds, cross-links and reactions of a molecule's leftover ligands are left out, and only a few sorts of loss were searched. A form that has given off a by-product is assumed not to return, though on a hydroxylated oxide it might, by taking a neighbouring OH's proton.", "the_inhibitor's_fate": {"W(110)": {"note": "These leave out a possible way of decomposing, which wasn't searched.", "r²SCAN+rVV10": ["thins or decomposes", "thins or decomposes", "thins or decomposes"], "rev-vdW-DF2": ["thins or decomposes", "thins or decomposes", "thins or decomposes"], "optB88-vdW": ["thins or decomposes", "thins or decomposes", "thins or decomposes"]}, "SiO₂": {"r²SCAN+rVV10": ["stays", "stays", "is thinned by heat"], "rev-vdW-DF2": ["stays", "stays", "is thinned by heat"], "optB88-vdW": ["stays", "stays", "is thinned by heat"], "HSE06-D3(BJ)": ["stays", "stays", "is thinned by heat"], "ωB97M-V": ["stays", "stays", "is thinned by heat"]}}, "log10_of_the_precursor's_uptake_on_W(110)_over_that_on_SiO₂": {"without the inhibitor": {"r²SCAN+rVV10": [0.0, 0.0, 0.0], "rev-vdW-DF2": [0.0, 0.0, 0.0], "optB88-vdW": [0.0, 0.0, 0.0], "spread": [0.0, 0.0, 0.0]}}, "at_250_C": {"the inhibitor": "By r²SCAN+rVV10, on W(110) the inhibitor thins or decomposes, and on SiO₂ it stays. On W(110) heat breaks up a better-held molecule of the layer in very roughly 10^-11 s (C₅H₁₄NSi* → CH₂* + C₄H₁₂NSi*, -0.3 eV), though its fragments may rejoin. What that leaves can differ from the calculated gap. On W(110) H₂O removes a better-held molecule of the layer in about 10^1 s (C₅H₁₄NSi* + H₂O → SiMe₃(NMe₂) + OH*, +0.4 eV), which may only thin it, as it's crowded. What that leaves can differ from the calculated gap. On SiO₂ the inhibitor's own barrier is rough, as its top is no saddle. On SiO₂ heat removes a better-held molecule of the layer in very roughly 10^1 s (C₃H₉OSi* + H* → C₃H₁₀OSi, +2.2 eV), but that uses up the acidic H, and so only thins it. What that leaves can differ from the calculated gap. On SiO₂ one more molecule would still lower the free energy, by about 0.5 eV. On SiO₂ our full layer is denser than most measured trimethylsilyl layers on silica, so a real one may block far less.", "without the inhibitor": "By r²SCAN+rVV10, on W(110) the precursor binds by 4.5 eV and stays, and is assumed to be taken up at every collision, which is an upper limit, as any barrier on its way in is left out. On W(110) its bound state already has a bond far longer than in the gas, and so is partly reacted. On SiO₂ the precursor is taken up by reacting (O–H* + HfCp(NMe₂)₃ → O–Hf(C₅H₅)(NMe₂)₂* + HNMe₂), at about 10^4 s⁻¹. Its calculated uptake is within tenfold on the two by all 3 methods. It's over 1 s⁻¹ on both by all 3 methods."}}, "run_times": {"about": "Measured hours of all the calculations that this pair draws on, most of which other records share. A card is a GPU.", "programs": ["dft", "dft", "PET-MAD-S 1.6.0", "dft-python", "simple-dftd3 1.7"], "r²SCAN+rVV10": {"core_hours": 2038.65, "card_hours": 0.39}, "rev-vdW-DF2": {"core_hours": 130.72}, "optB88-vdW": {"core_hours": 138.95}, "HSE06-D3(BJ)": {"core_hours": 5.42, "card_hours": 0.28}, "ωB97M-V": {"core_hours": 25.66, "card_hours": 0.54}, "searches, and other runs": {"core_hours": 589.17, "card_hours": 0.24}}}